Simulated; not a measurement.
{"formula": "BiTeCl", "space_group": "P6_3mc", "property": "relaxed structure and ground state", "method": {"name": "HSEsol", "program": "dft", "in_general": "The crystal is relaxed with density functional theory in a plane-wave PAW code, using HSEsol, a hybrid of PBEsol with a quarter of exact exchange at short range, with spin. DFT starts from a learned potential's guess (PET-MAD or PET-OMat) where that lies near the starting structure, and from the starting structure too where the guess goes far. A few collinear magnetic orders are tried wherever a moment survives, and the relaxation keeps the starting symmetry unless such an order lowers it. All this is at 0 K, for perfectly ordered crystals, without zero-point energy, spin–orbit coupling, a Hubbard U or long-range dispersion forces. Here r²SCAN relaxes each crystal first and searches its magnetic orders. HSEsol then relaxes it again on a coarser k-mesh, and its energy is corrected to the usual mesh by the change that r²SCAN shows between the two. In HSE06, where we tested it, that leaves an error of about 2 meV per atom in an insulator, and up to 20 in a metal. Where both functionals give a crystal no moments and a gap of over 0.15 eV, and r²SCAN shows that the coarser mesh displaces its structure, that is corrected in the same way.", "caveats": ["Spin–orbit coupling, which is left out, may narrow this gap. In our tests on 266 insulators with bismuth, pooled over methods from PBE and r²SCAN to hybrids and G₀W₀, it took 0.45 eV off the gap in the median, and up to 1.7.", "HSEsol keeps HSE06's screening length, which HSE06's authors chose partly by its agreement with 13 solids' measured band gaps, and this crystal may have been among them."]}, "values": {"volume_Å3_per_atom": 32.92, "density_g_per_cm3": 6.26, "formation_energy_eV_per_atom": -0.621, "band_gap_eV": 1.81, "least_direct_gap_eV": 1.86, "magnetic_order": "none"}, "structure": {"cell": {"a": 4.23, "c": 12.747}, "sites": [["Bi", "2b", "1/3", "2/3", 0], ["Te", "2b", "1/3", "2/3", 0.3649], ["Cl", "2a", 0, 0, 0.1287]], "relaxed_in": "HSEsol", "starting_structure": "a calculated one from the Materials Project", "before_relaxation": {"space_group": "P6_3mc", "cell": {"a": 4.284, "c": 13.09}, "sites": [["Bi", "2b", "1/3", "2/3", 0], ["Te", "2b", "1/3", "2/3", 0.3668], ["Cl", "2a", 0, 0, 0.126]]}}, "notes_on_the_results": {"notes": ["Relaxed BiTeCl: space group P6_3mc, 6 atoms in the primitive cell, 32.92 Å³ per atom, 6.26 g/cm³", "Neighbours: Bi has 3 Cl at 2.94 Å and 3 Te at 2.99 Å. Te has 3 Bi at 2.99 Å. Cl has 3 Bi at 2.94 Å.", "The strongest bonds, judged by their lengths, form layers, and the shortest contact between those is Te–Cl at 3.88 Å.", "Formation energy: −0.621 eV per atom, from rhombohedral Bi (space group R-3m), trigonal Te (space group P3_121) and Cl₂ molecules.", "Magnetism: no moments.", "r²SCAN had relaxed the crystal to 34.75 Å³ per atom.", "Band gap (HSEsol): 1.81 eV, indirect, from a point near k = (0.03, 0.03, 0) to Γ. At their nearest, the two edges' k-points lie 0.10 Å⁻¹ apart. The least direct gap is 1.86 eV, at Γ. Spin–orbit coupling, which is left out, may narrow this gap. In our tests on 266 insulators with bismuth, pooled over methods from PBE and r²SCAN to hybrids and G₀W₀, it took 0.45 eV off the gap in the median, and up to 1.7. On this structure r²SCAN's gap is 1.60 eV, and its least direct gap is 1.65 eV. Here k is in the reciprocal axes of the conventional cell."]}, "run_times": {"this_calculation": ["r²SCAN single point, 3 runs (6 atoms): from 7 s (50 k-points) to 9 s (243 k-points) on 4 vCPUs (AMD EPYC), summing to 24 s.", "r²SCAN relaxation, 2 runs (6 atoms): 12 s (54 k-points, 7 steps) and 16 s (243 k-points, 4 steps) on 4 vCPUs (AMD EPYC).", "HSEsol relaxation (6 atoms, 50 k-points, 7 steps): 4.8 min on 16 vCPUs (Intel Xeon).", "r²SCAN single point with band energies, 4 runs (6 atoms, 72 k-points): from 8 s (bands at 10 k-points) to 18 s (bands at 48 k-points) on 4 vCPUs (AMD EPYC), summing to 44 s.", "HSEsol single point with band energies (6 atoms, 72 k-points, bands at 1 k-point): 19 s on 16 vCPUs (AMD EPYC).", "Together these used 89 vCPU-minutes."]}}